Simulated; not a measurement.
{"formula": "V2WP3", "space_group": "Pmc2_1", "property": "electric field gradients and quadrupole couplings", "method": {"name": "r²SCAN", "program": "dft", "known_error": "In our tests on 74 crystals, none a known magnet or with a U, 83 quadrupole couplings lay typically 10% from the measured ones, but small ones can be far off, and in four salts with nearly degenerate d orbitals Fe's Mössbauer splittings were mostly 1.6 to 3 times too large."}, "notes": ["The gradients are for atoms at rest. Vzz is the tensor's principal value of largest size. A coupling is the size of eQVzz/h, for the isotope's tabulated quadrupole moment Q (Stone, IAEA, INDC(NDS)-0833, 2021). A site's number counts its element's sites in the structure's order.", "Spin–orbit coupling is left out, which can move the gradients at and beside W. In our tests it moved some heavy elements' by next to nothing, and Bi's in Bi₂Se₃ by over half.", "We haven't compared a gradient at W with measurement, so the known error doesn't cover it.", "The gradients are those of the magnetic state, whose order, uneven filling of the orbitals or slight distortion can give a site a gradient or an asymmetry that the structure's symmetry forbids. Where it makes a site's atoms differ, the largest is given. An NQR line leaves out the hyperfine field of that order, which would split it."], "caution": "Some of these results are doubtful; see the notes after them.", "values": {"sites": {"V1": {"Vzz_1e21_V_per_m2": -2.13, "asymmetry": 0.09, "Vzz_axis": "at 13° to its shortest bond (to P)", "isotope": "51V", "quadrupole_coupling_size_MHz": 2.68, "highest_NQR_line_MHz": 0.574}, "V2": {"Vzz_1e21_V_per_m2": 2.83, "asymmetry": 0.4, "Vzz_axis": "along a", "isotope": "51V", "quadrupole_coupling_size_MHz": 3.55, "highest_NQR_line_MHz": 0.749}, "W": {"Vzz_1e21_V_per_m2": -7.03, "asymmetry": 0.36}, "P1": {"Vzz_1e21_V_per_m2": 5.87, "asymmetry": 0.81}, "P2": {"Vzz_1e21_V_per_m2": 2.19, "asymmetry": 0.44}, "P3": {"Vzz_1e21_V_per_m2": -2.64, "asymmetry": 0.27}}}, "structure": {"cell": {"a": 3.207, "b": 9.246, "c": 5.552}, "sites": [["V", "2a", 0, 0.22, 0], ["V", "2b", 0.5, 0.4621, 0.0105], ["W", "2a", 0, 0.1098, 0.5123], ["P", "2a", 0, 0.3831, 0.3152], ["P", "2b", 0.5, 0.0678, 0.1777], ["P", "2b", 0.5, 0.2906, 0.6927]], "relaxed_in": "r²SCAN", "starting_structure": "a calculated one from the Alexandria database"}, "ground_state": {"method": "r²SCAN", "program": "dft", "energy_above_hull_meV_per_atom": 97, "magnetic_order": "antiferromagnetic", "kind_of_order_is_decided_in_this_method": false}, "notes_on_the_results": {"notes": ["By Löwdin's projections, V1's d orbitals hold 4.08 electrons, and dxy + dx²−y² − (dxz + dyz)/2 − dz² is −0.10, with z along the axis of Vzz; V2's d orbitals hold 4.08 electrons, and dxy + dx²−y² − (dxz + dyz)/2 − dz² is +0.09, with z along the axis of Vzz. These counts move charge from anions to cations, so they compare only between sites with like neighbours, and to about 0.03 electron. A positive imbalance makes Vzz more positive, but uneven p orbitals, which aren't counted, often outweigh it.", "At W, P1, P2 and P3, a coarser mesh of k-points may change the gradient by up to a quarter, or by 0.04 × 10²¹ V/m² where it is small.", "Where the asymmetry is near 1, Vzz's sign and axis say little.", "The remaining notes are on the crystal's structure and ground state.", "The magnetic order is undecided, since the lowest states are too close to rank with confidence. DFT often gives a metal weak moments that the real one lacks, so this one's may not be real."]}, "run_times": {"this_property": ["r²SCAN single point with electric field gradients, 2 runs (24 atoms, spin-polarised): 2.9 min (264 k-points) and 5.3 min (600 k-points) on 16 vCPUs (AMD EPYC).", "r²SCAN single point (24 atoms, 264 k-points, spin-polarised): 3.1 min on 16 vCPUs (AMD EPYC).", "Together these used 3.0 vCPU-hours."]}}